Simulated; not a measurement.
{"formula": "VPS4", "space_group": "C2/m", "property": "effective masses", "method": {"name": "r²SCAN+rVV10 without spin–orbit coupling or phonons, as the bare bands' conductivity masses, averaged over each edge's carriers at 300 K", "program": "The DFT code and BoltzTraP2 26.3.1", "known_error": "We have no test on magnets or on bands as narrow as its electrons' and holes', whose masses depend strongly on the functional, and whose real carriers often hop as small polarons."}, "notes": ["The layers lie in the ab plane.", "A carrier's mass is the harmonic mean over directions.", "The distance to the next band is the least at one k-point, among the states within 0.1 eV of the edge.", "The moments are held in their order, which a real crystal may have lost at 300 K. Another order, even of nearly the same energy, can halve or double a heavy mass.", "Values are capped at 50 mₑ. A heavier mass is only rough, and the interpolation's noise can make it far too light.", "The remaining notes are on the crystal's structure and ground state.", "Without a U, the gap in r²SCAN+rVV10 of a compound with moments on an open d shell can be several times too narrow.", "r²SCAN+rVV10 can choose the wrong magnetic order, or give one to a crystal that really has none."], "caution": "Some of these results are doubtful; see the notes after them.", "values": {"electron_mass_mₑ": 7.3, "electron_masses_by_direction_mₑ": {"along a": 4.1, "along b": 7.0, "along c": 39}, "electron_mass_within_layers_mₑ": 5.2, "electron_density_of_states_mass_mₑ": 6.9, "effective_density_of_conduction_states_at_300_K_per_cm3": 4.6e+20, "distance_to_the_next_conduction_band_of_its_spin_eV": 0.0, "hole_mass_mₑ": 3.1, "hole_masses_by_direction_mₑ": {"along a": 2.0, "along b": 2.3, "along c": "over 50"}, "hole_mass_within_layers_mₑ": 2.1, "hole_density_of_states_mass_mₑ": 9.0, "effective_density_of_valence_states_at_300_K_per_cm3": 6.8e+20, "distance_to_the_next_valence_band_of_its_spin_eV": 0.0}, "structure": {"cell": {"a": 10.899, "b": 7.277, "c": 6.225, "beta": 91.45}, "sites": [["V", "4g", 0, 0.247, 0], ["P", "4i", 0.3013, 0, 0.1685], ["S", "4i", 0.1098, 0, 0.1981], ["S", "4i", 0.3671, 0, 0.8604], ["S", "8j", 0.1313, 0.2646, 0.699]], "relaxed_in": "r²SCAN+rVV10", "starting_structure": "a calculated one from the Open Quantum Materials Database"}, "ground_state": {"method": "r²SCAN+rVV10", "program": "dft", "energy_above_hull_meV_per_atom": 0, "magnetic_order": "antiferromagnetic"}, "notes_on_the_results": {"notes": ["Holes: 1.96 mₑ along a, 2.32 along b and 71 along c, with a harmonic mean of 3.14. Within the layers the mass runs from 1.97 mₑ along a to 2.32 along b, with a harmonic mean of 2.13. Their density-of-states mass, with all bands and valleys, is 9.00 mₑ. At the edge's own wavevector, the next band of its spin lies 0.19 eV lower. Among the states within 0.1 eV of the edge, that vertical distance falls to zero.", "The gap of these bands, 0.59 eV, is well under HSE06's, 1.88, but HSE06 can overstate the gaps of such compounds, so either may be the nearer.", "The real crystal may be a metal, without these band edges.", "The magnetic cell is twice as large as the crystal's primitive cell. That folds the bands, so the next band can be the same one, brought from another wavevector."]}, "run_times": {"this_property": ["r²SCAN+rVV10 single point with band energies, 7 runs (24 atoms, 75 k-points, spin-polarised): from 14 s (bands at 1 k-point) to 84 s (bands at 320 k-points) on 16 vCPUs (AMD EPYC), summing to 6.2 min.", "BoltzTraP2, band interpolation and Boltzmann transport (24 atoms, 12 bands, 570 irreducible k-points): 25 s on 4 vCPUs (Intel Xeon).", "Together these used 1.7 vCPU-hours."]}}